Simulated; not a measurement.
{"material": "amorphous SiO₂/largely crystalline HfO₂ with an oxide layer of 75% La and 25% Tc", "family": "dipole layers between amorphous silica and largely crystalline hafnia", "design": {"dopant": "La", "codopant": "Tc", "share": 25}, "added_cations_1e14_per_cm2": {"La": 5.44, "Tc": 1.81}, "method": "Learned potentials made this structure. NEP89 quenched the two films, and PET-MAD relaxed them, and then, with every mass set to 25 u, melted the middle of the stack at 5000 K, held it at 3200 K for 4.5 ps, cooled it to 1400 K in 9 ps and then to 100 K, and relaxed it. r²SCAN at 500 eV (PAW, Γ point, dipole correction) then relaxed it for up to 12 steps, towards 0.12 eV/Å. Atoms tagged 0 stayed where the potentials put them, and those tagged 2 moved as one body. The undoped stacks' and crystalline oxides' values were calculated beforehand in the DFT code, with the same PAW files. A threshold shift is the vacuum step of a blank, which is the same stack with a layer of HfO₂, less this stack's. In trials with Tc alone, no chain of bonds joined the silica to the hafnia in 8 of 11 cells. The shift of such a cell is that of two separate faces with the oxide between them, and not of a bonded gate stack.", "check_against_measurements": "This method missed its check: for six elements, differences between mean shifts were 0.32 V off, where 0.25 was allowed and predicting no change gives 0.44. That supports a large change's direction, and not its size. The other quantities are unchecked. No measured shift was compared for Tc.", "limits": "There is no silicon channel, gate metal or fixed charge, and the layer was put at the interface by hand. The potentials have no explicit long-range electrostatics. PET-MAD's energies favour large dipoles more than r²SCAN's do, so it probably exaggerates differences between layers. The slab's free faces can set its gap. The melt's height is fixed by an assumed volume for each oxide, which the added thickness mostly repeats.", "note": "This is one small glass. Its step scatters from glass to glass by 0.6 to 1.2 V, depending on the layer, so only the mean of many is a prediction. A state's shares are as the DFT code divides it among the atoms, and another division would give other shares.", "zero_of_the_shifts": "The blank only adds HfO₂ to HfO₂, which should shift nothing, yet its vacuum step lies 0.26 ± 0.05 V from that of the stack with no layer, for an unknown cause. So the zero of these shifts is unsure by about that much, and those from the blank were mostly more negative than the measured ones.", "threshold_shift_of_all_cells_V": {"mean": -0.511, "standard_error": 0.071, "cells": 113, "mean_from_the_stack_with_no_layer": -0.247}, "r2SCAN": {"vacuum_step_hafnia_less_silica_eV": 0.03, "slab_gap_eV": 0.562, "highest_filled_state_shares": {"O": 0.95, "Si": 0.0, "Hf": 0.05, "La": 0.0, "Tc": 0.0}, "lowest_empty_state_shares": {"O": 0.48, "Si": 0.0, "Hf": 0.0, "La": 0.02, "Tc": 0.5}, "threshold_shift_V": -0.778, "largest_force_left_eV_per_angstrom": 0.128, "dopants": {"La": {"effective_coordination_number": 4.79, "oxygen_bond_angstrom": 2.396, "share_of_its_oxygens_on_Si": 0.43, "share_of_its_oxygens_on_Hf": 0.43}, "Tc": {"effective_coordination_number": 4.04, "oxygen_bond_angstrom": 1.73, "share_of_its_oxygens_on_Si": 0.12, "share_of_its_oxygens_on_Hf": 0.12}}, "Si_O_Si_bridges": 40, "oxygens_on_one_Si": 15, "O_O_bonds": 0}, "structure_from_the_learned_potentials": {"cell_angstrom": [10.5, 10.5, 30.0], "elements": "O Si Si O Si Si O O O O O O O O Si Si O Si O O Si O Si O O O O O O O O O Si Si Si Si O Si O O O O O O O O O Si Si Si O O Si O Si Si Si O O Si O Si O O O O O O O O Si O O O O Hf O Hf Hf O O Hf O O Hf O O O O O O O O O Hf O O O O Hf Hf O Hf Hf Hf O O Hf O Hf O O Hf Hf Hf O Hf O Hf Hf O Hf O O O O O O O O O O O O Hf O O Hf O O Hf Hf O O La Tc La O O O O O Tc La O O O La O O La O O O O O O La", "tags": "001111010100100111101010100001111000001110011111100001000101111000001001212112212111211222221112121212211222212222211212111111122121111222211212111111111111111111111111", "positions_angstrom": [[3.792, 8.636, 7.527], [7.759, 6.128, 5.794], [9.682, 1.162, 9.272], [3.816, 5.715, 12.206], [0.054, 8.703, 8.803], [2.328, 9.205, 10.778], [2.529, 9.743, 5.598], [4.195, 5.143, 9.719], [0.84, 8.974, 7.401], [9.559, 7.472, 8.701], [9.82, 1.981, 7.93], [0.315, 0.647, 5.91], [3.077, 8.135, 11.69], [5.934, 2.507, 5.504], [5.158, 8.145, 8.268], [3.486, 2.821, 17.438], [9.59, 1.883, 10.615], [3.238, 0.844, 8.936], [4.387, 0.595, 12.012], [5.305, 6.587, 7.886], [0.098, 6.606, 13.889], [7.894, 6.068, 7.405], [3.456, 4.608, 11.083], [7.062, 10.428, 5.458], [6.301, 2.952, 9.697], [6.581, 5.103, 5.346], [7.075, 1.338, 7.656], [5.059, 8.904, 5.221], [7.426, 7.683, 5.385], [5.458, 8.118, 9.836], [1.875, 10.442, 11.718], [6.593, 9.927, 12.667], [6.047, 3.33, 11.296], [0.003, 4.905, 5.933], [1.467, 10.311, 6.683], [2.9, 5.617, 5.727], [6.392, 8.9, 7.526], [5.436, 4.038, 5.811], [1.898, 4.445, 10.922], [4.148, 7.44, 14.062], [6.31, 0.418, 10.091], [0.161, 3.307, 5.78], [8.515, 2.015, 5.607], [4.42, 3.351, 11.516], [9.905, 8.122, 14.134], [1.061, 8.514, 10.042], [2.799, 1.794, 10.173], [6.012, 0.57, 11.699], [6.083, 1.548, 8.927], [7.073, 1.446, 6.037], [10.377, 5.223, 7.532], [4.625, 1.343, 8.235], [3.629, 8.592, 5.891], [8.74, 5.252, 9.767], [6.535, 8.962, 5.887], [9.963, 1.967, 6.31], [4.356, 5.309, 8.151], [7.6, 2.693, 18.833], [9.2, 5.596, 5.212], [2.878, 1.257, 11.753], [3.274, 9.873, 9.63], [3.186, 7.03, 12.865], [9.694, 10.092, 9.103], [1.372, 5.433, 5.259], [4.016, 4.548, 5.14], [2.956, 5.472, 7.353], [5.168, 4.098, 7.427], [2.117, 0.875, 7.756], [6.584, 2.03, 12.132], [3.246, 7.139, 5.319], [9.157, 5.873, 8.385], [2.873, 3.944, 18.471], [4.34, 7.514, 24.86], [2.306, 1.888, 20.337], [0.842, 10.329, 24.815], [6.195, 3.359, 20.279], [4.473, 0.03, 19.343], [0.842, 3.709, 23.325], [4.342, 8.96, 23.338], [2.728, 1.339, 17.464], [6.094, 5.124, 22.843], [1.628, 7.819, 19.402], [9.342, 4.973, 19.372], [6.053, 1.507, 20.672], [4.341, 3.708, 23.327], [7.058, 7.59, 17.837], [1.884, 9.932, 18.863], [6.094, 10.374, 22.853], [0.841, 5.074, 24.8], [7.839, 10.328, 24.814], [7.844, 5.075, 24.8], [2.592, 5.123, 22.844], [1.57, 5.994, 20.298], [9.861, 9.769, 17.902], [2.744, 0.002, 20.724], [7.839, 2.27, 24.856], [3.168, 0.604, 14.547], [7.839, 7.515, 24.859], [5.341, 10.318, 16.741], [6.09, 6.37, 24.43], [6.019, 10.09, 20.695], [4.339, 2.268, 24.858], [0.842, 8.962, 23.34], [0.656, 0.894, 17.968], [3.627, 9.746, 17.677], [2.592, 2.594, 23.043], [9.592, 7.848, 23.048], [7.841, 8.962, 23.339], [9.59, 10.374, 22.858], [6.554, 1.157, 17.709], [6.09, 7.847, 23.047], [2.591, 10.375, 22.856], [9.59, 6.369, 24.43], [9.59, 1.127, 24.439], [2.591, 6.37, 24.43], [1.216, 9.124, 21.081], [9.172, 9.642, 19.881], [0.841, 2.271, 24.855], [9.367, 2.962, 19.838], [6.091, 1.123, 24.437], [3.435, 7.858, 18.524], [10.127, 5.858, 20.834], [7.693, 1.58, 16.242], [7.369, 10.24, 19.008], [3.034, 8.786, 16.035], [8.404, 8.189, 11.934], [7.903, 3.663, 21.217], [9.59, 2.595, 23.044], [4.345, 10.326, 24.812], [9.991, 0.973, 19.912], [4.342, 5.074, 24.8], [4.287, 9.192, 21.305], [0.501, 3.809, 21.114], [0.932, 7.334, 17.625], [1.949, 2.06, 14.834], [9.592, 5.123, 22.843], [6.089, 2.595, 23.044], [7.84, 3.71, 23.326], [2.592, 7.849, 23.048], [4.352, 3.829, 21.094], [2.48, 3.882, 20.405], [2.591, 1.125, 24.438], [7.749, 9.077, 21.213], [0.841, 7.515, 24.859], [0.055, 3.701, 11.954], [8.4, 9.162, 13.387], [7.024, 6.628, 10.697], [5.059, 2.629, 17.854], [0.475, 1.214, 16.008], [7.487, 8.739, 14.838], [9.895, 7.678, 19.89], [9.844, 5.728, 12.817], [6.547, 5.977, 17.571], [9.468, 7.806, 16.662], [5.151, 5.951, 16.598], [6.193, 5.2, 19.073], [2.18, 2.301, 12.742], [4.783, 9.648, 14.491], [0.25, 3.178, 14.237], [1.72, 6.768, 13.56], [9.334, 3.088, 15.994], [10.416, 2.777, 18.092], [7.866, 5.278, 16.699], [6.715, 4.693, 11.721], [9.14, 0.159, 13.335], [0.142, 6.1, 15.437], [3.061, 3.37, 15.942], [2.646, 6.638, 16.174]]}, "structure_after_r2SCAN": {"cell_angstrom": [10.5, 10.5, 30.0], "elements": "O Si Si O Si Si O O O O O O O O Si Si O Si O O Si O Si O O O O O O O O O Si Si Si Si O Si O O O O O O O O O Si Si Si O O Si O Si Si Si O O Si O Si O O O O O O O O Si O O O O Hf O Hf Hf O O Hf O O Hf O O O O O O O O O Hf O O O O Hf Hf O Hf Hf Hf O O Hf O Hf O O Hf Hf Hf O Hf O Hf Hf O Hf O O O O O O O O O O O O Hf O O Hf O O Hf Hf O O La Tc La O O O O O Tc La O O O La O O La O O O O O O La", "tags": "001111010100100111101010100001111000001110011111100001000101111000001001212112212111211222221112121212211222212222211212111111122121111222211212111111111111111111111111", "positions_angstrom": [[3.792, 8.636, 7.527], [7.759, 6.128, 5.794], [9.592, 1.166, 9.263], [3.364, 5.876, 12.153], [0.034, 8.721, 8.795], [2.205, 9.378, 10.801], [2.529, 9.743, 5.598], [4.13, 5.263, 9.711], [0.84, 8.974, 7.401], [9.544, 7.468, 8.737], [9.82, 1.981, 7.93], [0.315, 0.647, 5.91], [2.864, 8.43, 11.916], [5.934, 2.507, 5.504], [5.158, 8.145, 8.268], [2.798, 3.341, 17.124], [9.402, 1.93, 10.574], [3.223, 0.896, 8.932], [4.133, 0.854, 12.003], [5.305, 6.587, 7.886], [-0.41, 6.888, 13.7], [7.894, 6.068, 7.405], [3.218, 4.775, 10.979], [7.062, 10.428, 5.458], [6.171, 3.048, 9.682], [6.581, 5.103, 5.346], [7.075, 1.338, 7.656], [5.059, 8.904, 5.221], [7.426, 7.683, 5.385], [5.472, 8.14, 9.836], [1.638, 10.682, 11.571], [6.248, 10.19, 12.81], [5.833, 3.522, 11.247], [0.003, 4.905, 5.933], [1.467, 10.311, 6.683], [2.9, 5.617, 5.727], [6.392, 8.9, 7.526], [5.436, 4.038, 5.811], [1.697, 4.629, 10.58], [3.653, 7.494, 14.192], [6.206, 0.545, 10.183], [0.161, 3.307, 5.78], [8.515, 2.015, 5.607], [4.21, 3.564, 11.495], [9.676, 8.535, 13.874], [1.032, 8.554, 10.047], [2.736, 1.943, 10.057], [5.775, 0.8, 11.755], [6.059, 1.609, 8.938], [7.073, 1.446, 6.037], [10.377, 5.223, 7.532], [4.625, 1.343, 8.235], [3.629, 8.592, 5.891], [8.77, 5.212, 9.761], [6.535, 8.962, 5.887], [9.963, 1.967, 6.31], [4.356, 5.309, 8.151], [6.847, 3.199, 18.713], [9.2, 5.596, 5.212], [2.624, 1.516, 11.662], [3.245, 9.947, 9.684], [2.778, 7.141, 12.916], [9.654, 10.097, 9.082], [1.372, 5.433, 5.259], [4.016, 4.548, 5.14], [2.956, 5.472, 7.353], [5.168, 4.098, 7.427], [2.117, 0.875, 7.756], [6.349, 2.265, 12.158], [3.246, 7.139, 5.319], [9.157, 5.873, 8.385], [2.232, 4.473, 18.187], [3.733, 8.087, 24.618], [1.713, 2.451, 20.094], [0.236, 10.901, 24.573], [5.59, 3.864, 20.29], [3.817, 0.546, 19.064], [0.235, 4.282, 23.083], [3.736, 9.533, 23.096], [2.028, 1.864, 17.16], [5.487, 5.696, 22.602], [1.02, 8.362, 19.221], [8.694, 5.551, 19.038], [5.266, 2.016, 20.476], [3.734, 4.281, 23.085], [6.375, 7.926, 17.714], [1.219, 10.464, 18.593], [5.487, 10.946, 22.612], [0.234, 5.647, 24.558], [7.233, 10.901, 24.572], [7.237, 5.648, 24.558], [1.985, 5.695, 22.602], [0.929, 6.544, 20.086], [9.199, 10.199, 17.643], [2.112, 0.565, 20.475], [7.232, 2.843, 24.614], [2.594, 0.993, 14.307], [7.232, 8.088, 24.617], [4.714, 10.775, 16.47], [5.484, 6.943, 24.188], [5.38, 10.61, 20.445], [3.733, 2.841, 24.616], [0.235, 9.535, 23.098], [-0.061, 1.364, 17.634], [2.976, 10.276, 17.422], [1.986, 3.167, 22.801], [8.985, 8.42, 22.806], [7.235, 9.534, 23.097], [8.984, 10.947, 22.616], [5.881, 1.703, 17.443], [5.484, 8.42, 22.805], [1.984, 10.948, 22.614], [8.984, 6.942, 24.188], [8.983, 1.7, 24.197], [1.984, 6.943, 24.188], [0.554, 9.687, 20.835], [8.542, 10.193, 19.65], [0.235, 2.843, 24.613], [8.705, 3.507, 19.476], [5.484, 1.696, 24.195], [2.808, 8.382, 18.332], [9.47, 6.352, 20.578], [7.078, 2.142, 16.038], [6.722, 10.807, 18.779], [2.437, 9.188, 15.825], [8.102, 8.78, 11.819], [7.392, 4.224, 20.998], [8.984, 3.168, 22.803], [3.739, 10.899, 24.57], [9.349, 1.529, 19.587], [3.736, 5.647, 24.558], [3.643, 9.747, 21.054], [-0.159, 4.361, 20.8], [0.382, 7.709, 17.439], [1.374, 2.472, 14.546], [8.985, 5.695, 22.601], [5.483, 3.168, 22.802], [7.233, 4.282, 23.084], [1.985, 8.421, 22.806], [3.698, 4.394, 20.884], [1.853, 4.428, 20.148], [1.984, 1.698, 24.196], [7.136, 9.634, 20.971], [0.235, 8.087, 24.617], [-0.258, 4.065, 11.55], [8.146, 9.495, 13.403], [7.156, 6.8, 10.742], [4.375, 3.118, 17.393], [-0.165, 1.689, 15.664], [7.246, 8.932, 14.787], [9.252, 8.196, 19.558], [9.313, 6.241, 12.47], [5.879, 6.305, 17.485], [8.832, 7.974, 16.825], [4.475, 6.256, 16.54], [5.514, 5.628, 19.019], [1.81, 2.635, 12.465], [4.124, 9.915, 14.311], [-0.245, 3.594, 13.8], [1.242, 6.881, 13.479], [8.731, 3.589, 15.534], [9.678, 3.267, 17.7], [7.165, 5.588, 16.593], [6.543, 4.877, 11.648], [8.703, 0.57, 13.465], [-0.688, 6.347, 15.2], [2.344, 3.903, 15.64], [2.13, 6.981, 16.131]]}, "run_times": ["melt and quench of 2 cells with the learned potential PET-MAD, 64 runs (168 atoms): 2,134 to 11,784 s each on 4 vCPUs (AMD EPYC, Intel Xeon).", "r²SCAN relaxation, 128 runs (168 atoms): 155 to 1,141 s each on 16 vCPUs (AMD EPYC, Intel Xeon).", "HSE06 single point, 4 runs (168 atoms): 984 to 2,833 s each on 16 vCPUs (AMD EPYC, Intel Xeon)."]}